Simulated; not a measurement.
{"formula": "Cd2(SO4)(OH)2", "space_group": "C2/c", "property": "point defect", "of": {"defect": "Li on Cd's site"}, "method": {"name": "HSE06 supercell at one k-point, with the atoms held where r²SCAN left them after a search in PBEsol, and corrected for its size", "program": "VASP 6.6.1, with our DFT code for the band gap and the permittivities, and pydefect 0.10.1 for the correction", "known_error": "Only two deep acceptors' levels were checked, which were 0.06 and 0.13 eV deeper than measured; it binds localised holes less deeply than our study in r²SCAN, by up to 2 eV in the widest gaps."}, "notes": ["Charges from +1 to −1 were calculated, in a supercell of 88 atoms whose images lie 10.1 Å apart. There, at one mean-value k-point, away from Γ, VASP relaxed ten defect structures with PBEsol, and then, with r²SCAN, the best at each charge that the defect held. A relaxation stops, often at its first step in the second functional, once it is predicted to gain under 4 meV more in the first or 8 meV in the second, and that gain is counted. One that runs out of steps may have up to 50 meV left. The size correction (after Kumagai and Oba) uses a static permittivity of 7.0 to 8.1 by axis.", "Only the nearest neighbours are listed, so longer bonds may be left out.", "The remaining notes are on the crystal's structure and ground state.", "The gap in r²SCAN is typically 20 to 30% too narrow, by our tests."], "caution": "Some of these results are doubtful; see the notes after them.", "values": {"host_band_gap_eV": 4.57, "stable_charges": [0, -1], "further_charges_may_be_stable": true, "transition_levels": [{"charges": "0/-1", "above_valence_band_eV": 0.7, "below_conduction_band_eV": 3.87}]}, "structure": {"cell": {"a": 11.602, "b": 7.753, "c": 6.485, "beta": 116.74}, "sites": [["Cd", "8f", 0.2487, 0.0974, 0.1866], ["H", "8f", 0.0904, 0.1398, 0.6931], ["S", "4e", 0, 0.3132, 0.25], ["O", "8f", 0.0417, 0.2056, 0.108], ["O", "8f", 0.1093, 0.4248, 0.4058], ["O", "8f", 0.1816, 0.1335, 0.7995]], "relaxed_in": "r²SCAN", "starting_structure": "a calculated one from the Materials Project"}, "ground_state": {"method": "r²SCAN", "program": "our DFT code", "energy_above_hull_meV_per_atom": 0, "magnetic_order": "none"}, "notes_on_the_results": {"notes": ["VASP then ran HSE06 on two of the defect's structures and on the perfect cell, with the atoms held. Those are the states that were stable in r²SCAN or might become so, and the hybrid hasn't tested any other charge. The valence-band top is the perfect cell's highest level, moved by r²SCAN's step from its k-point to the true top, and the gap of 4.6 eV is HSE06's by our DFT code.", "As the Fermi level rises through the gap, the defect's charge goes from 0 to −1. (0/−1) lies 0.70 eV above the valence-band top and 3.87 eV below the conduction-band bottom. No positive state was found to be stable in the gap (but no starting structure put a second hole into the first one's distortion).", "Counting from the valence-band top, the study from r²SCAN's energies, in the same gap, has (0/−1) at 1.61 eV. That study's energy at a charge of 0 isn't plain r²SCAN's, whose self-interaction tends to spread a carrier. The trapped hole's energy is taken from its orbital, as calculated in the same structure without that carrier.", "At a charge of −1, it has 5 O at 2.07 to 2.55 Å and 2 H at 2.47 to 2.55 Å, where Cd had 6 O at 2.20 to 2.41 Å and 2 H at 2.62 Å (of which 1 O is now 2.74 Å away), and lies 0.3 Å off the site. At a charge of 0, with one unpaired electron and 86% of the atoms' spin on one O, it has 4 O at 1.93 to 2.26 Å and 1 H at 2.33 Å, where Cd had 6 O at 2.20 to 2.41 Å and 2 H at 2.62 Å (of which 1 H is now 3.17 Å away and 2 O are now 2.66 to 2.99 Å away), and lies 0.4 Å off the site.", "With self-interaction taken out, the study in r²SCAN traps a hole 1.61 eV from the valence-band top, at a charge of 0. Methods can differ by half an eV or more on such a carrier, even on one structure.", "HSE06 often makes so wide a gap too narrow, by a few tenths of an eV or, in the widest, by over 2 eV, so levels may lie further from one edge or both than is given, and one just inside the true gap may be missed."]}, "run_times": {"this_property": ["Our DFT code, r²SCAN single point (22 atoms, 36 k-points): 15 s on 4 vCPUs (Intel Xeon).", "Our DFT code, HSE06 single point with band energies (22 atoms, 3×3×3 k-mesh, bands at 1 k-point): 52 s on 16 vCPUs (AMD EPYC).", "Our DFT code, r²SCAN single point with band energies (22 atoms, 75 k-points, bands at 4 k-points): 21 s on 4 vCPUs (Intel Xeon).", "Our DFT code, r²SCAN DFPT Γ-point phonons, permittivity and Born charges with their ground state (22 atoms, 36 k-points, further k-points of its own for the field's response): 46 s on 16 vCPUs (AMD EPYC).", "pydefect, finite-size charge corrections, 20 runs: 2 to 4 s each on 4 vCPUs, summing to 46 s.", "Its runs, timed or not, include those on the perfect crystal, and the semilocal search for the defect's structures."]}}